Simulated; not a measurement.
{"formula": "LaTaON2", "space_group": "Pmc2_1", "property": "relaxed structure and formation energy", "method": {"name": "r²SCAN", "program": "dft", "known_error": "On compounds other than oxides and halides in our tests, it missed measured formation enthalpies by 0.06 eV per atom and volumes by 1.6% on average. Its competing phases and elements may have used any of our builds. Put on one zero, their energies agreed within 0.13 meV per atom in nine of ten, but about one magnetic run in fifty ended in another state."}, "notes": ["A learned potential took the relaxation's first steps, and DFT finished it. No distortion of lower symmetry was looked for, except any that an order of spins or orbitals brings, so the crystal may be unstable against one.", "The values with spin–orbit coupling rest on a further run, with no atom moved. All the others leave it out.", "The hull is built from a list of measured and predicted phases of these elements, in the same method. Most of those were relaxed by a learned potential and then loosely by DFT, which in a few left the potential's cell as it was.", "In our tests the cohesive energies of 22 transition metals missed by 0.4 eV per atom on average, and a compound carries its elements' errors in proportion.", "A label such as N1 counts that element's sites, in the structure's order.", "The formation energy is relative to double hcp La, bcc Ta, O₂ molecules and N₂ molecules.", "The gap in r²SCAN is typically 20 to 30% too narrow, by our tests."], "values": {"formation_energy_eV_per_atom": -2.24, "energy_above_hull_meV_per_atom": 11, "cohesive_energy_eV_per_atom": 7.1, "band_gap_eV": 1.48, "gap_is_direct": false, "least_direct_gap_eV": 1.86, "density_g_per_cm3": 9.06, "volume_Å3_per_atom": 13.34, "magnetic_order": "none", "formation_energy_with_spin_orbit_eV_per_atom": -2.237, "band_gap_with_spin_orbit_eV": 1.46, "least_direct_gap_with_spin_orbit_eV": 1.83, "dimensions_of_bonding": 3, "is_polar": true, "nearest_neighbours_Å": {"Ta–N": 1.92, "Ta–O": 2.02, "La–O": 2.45}, "neighbours": {"La": "2 O at 2.45 Å and 8 N at 2.59 to 3.16 Å", "Ta": "4 N (1 at 1.92, 2 at 2.06 and 1 at 2.08 Å) and 2 O at 2.02 and 2.27 Å [TaN₄O₂ octahedron, uneven bonds, angles 81 to 99°]", "O": "2 Ta at 2.02 and 2.27 Å and 2 La at 2.45 Å", "N1": "2 Ta at 2.06 Å (163° apart) and 4 La (2 at 2.59 to 2.67 and 2 at 3.05 to 3.16 Å)", "N2": "2 Ta at 1.92 and 2.08 Å (166° apart) and 4 La (2 at 2.76 and 2 at 3.02 Å)"}, "shortest_distances_of_other_pairs_Å": {"La–Ta": 3.45, "Ta–Ta": 3.97}, "lowest_mixture_of_other_formulas": [{"formula": "La2TaON3", "space_group": "I4mm", "share_of_atoms": 0.509, "formation_energy_eV_per_atom": -2.111, "structure_is_from": "our own calculations"}, {"formula": "Ta3N5", "space_group": "Cmcm", "share_of_atoms": 0.291, "formation_energy_eV_per_atom": -1.274, "structure_is_from": "the Materials Project"}, {"formula": "La3TaO7", "space_group": "Cmcm", "share_of_atoms": 0.2, "formation_energy_eV_per_atom": -3.646, "structure_is_from": "the Materials Project"}], "energy_above_that_mixture_meV_per_atom": -65}, "measured": ["Measured on LaTaON2 (monoclinic perovskite, C2/m): band gap 1.95 eV (powder, UV-vis diffuse reflectance).", "Measured on LaTaN2O (alloy, Imma): band gap 2.0 eV (optical measurement).", "Measured on LaTaON2 (phase not stated): optical gap 2.0 eV (powder, diffuse reflectance onset).", "Measured on LaTaON2 (perovskite): optical gap 2.0 eV (powder, 298 K, diffuse reflectance onset)."], "structure": {"cell": {"a": 4.083, "b": 5.685, "c": 5.747}, "sites": [["La", "2a", 0, 0.2477, 0], ["Ta", "2b", 0.5, 0.2594, 0.4846], ["O", "2b", 0.5, 0.0583, 0.1437], ["N", "2a", 0, 0.2185, 0.4501], ["N", "2b", 0.5, 0.4587, 0.7545]], "relaxed_in": "r²SCAN", "before_relaxation": {"source": "a calculated one from the Open Quantum Materials Database", "space_group": "Pmc2_1", "cell": {"a": 4.06, "b": 5.697, "c": 5.748}, "sites": [["La", "2a", 0, 0.2493, 0], ["Ta", "2b", 0.5, 0.2586, 0.4836], ["O", "2b", 0.5, 0.0616, 0.1414], ["N", "2a", 0, 0.2164, 0.4475], ["N", "2b", 0.5, 0.4562, 0.7577]]}}, "notes_on_the_results": {"notes": ["Through its 2 O and 8 N, La shares faces with 4 La and 4 Ta, edges with 2 La and 4 Ta, and corners with 8 La. Through its 2 O and 4 N, Ta shares faces with 4 La, edges with 4 La, and corners with 6 Ta (Ta–N/O–Ta 147 to 166°).", "The crystal lies 11 meV per atom above another structure of this formula, one from OQMD in space group P1. That structure has a formation energy of −2.250 eV per atom and 13.3 Å³ per atom, and is listed with 40 atoms in its primitive cell. On its own mesh of k-points, that structure's gap is 1.7 eV in r²SCAN.", "No moments survive from a start with parallel spins.", "The band gap is indirect, from the zone-boundary point k = (0.5, 0, 0) to Γ. The least direct gap lies at Γ. Here k is in the reciprocal axes of the conventional cell."]}, "run_times": {"relaxation_and_ground_state": ["The learned potential PET-MAD, first guess at the structure, which DFT may not use (10 atoms): 13 s on 4 vCPUs (AMD EPYC).", "r²SCAN single point, 3 runs (10 atoms): from 7 s (48 k-points) to 13 s (280 k-points) on 4 vCPUs (AMD EPYC), summing to 32 s.", "r²SCAN relaxation (10 atoms, 72 k-points, 7 steps): 14 s on 4 vCPUs (AMD EPYC).", "r²SCAN single point with band energies, 3 runs (10 atoms, 72 k-points): from 9 s (bands at 10 k-points) to 17 s (bands at 103 k-points) on 4 vCPUs (AMD EPYC), summing to 36 s.", "r²SCAN+SOC single point with band energies (10 atoms, 48 k-points, bands at 14 k-points): 20 s on 4 vCPUs (AMD EPYC).", "Together these used 7.7 vCPU-minutes."]}}